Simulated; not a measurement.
{"formula": "Ag3ZrF8", "space_group": "Pm-3m", "property": "magnetocrystalline anisotropy and orbital moments", "method": {"name": "r²SCAN with spin–orbit coupling, by second variation with a local stand-in for r²SCAN's exchange–correlation kernel in the spins' response", "program": "dft", "known_error": "On 20 ferromagnetic metals in our tests, given their measured structures and orders, it had the measured easy direction for 15 and the anisotropy constant within a factor of two for 10, but another order can reverse its sign."}, "notes": ["These values belong to the calculated collinear order, which may well not be the real one, and another order would have others.", "The finest k-mesh has 256 points, with 97 empty bands and a smearing of 0.1 eV.", "By its cubic symmetry the crystal has no anisotropy of second order.", "The remaining notes are on the crystal's structure and ground state.", "Without a U, r²SCAN can turn an insulating oxide or halide with moments into a metal.", "r²SCAN can give a metal moments that are too large, or that the real one lacks, and can choose the wrong order."], "caution": "The crystal's structure or ground state is in some doubt; see the notes after the results.", "values": {"anisotropy_constant_MJ_per_m3": null}, "structure": {"cell": {"a": 5.447}, "sites": [["Ag", "3c", 0, 0.5, 0.5], ["Zr", "1a", 0, 0, 0], ["F", "8g", 0.2268, 0.2268, 0.2268]], "relaxed_in": "r²SCAN", "starting_structure": "a calculated one from the Alexandria database"}, "ground_state": {"method": "r²SCAN", "program": "dft", "energy_above_hull_meV_per_atom": 58, "magnetic_order": "ferromagnetic"}, "notes_on_the_results": {"notes": ["None of the figures below is given as a value, since it is an oxide or a halide that comes out as a metal, which is often false and then spoils the anisotropy.", "Spin–orbit coupling is added to the collinear state by second variation. In r²SCAN the spin moments within atomic spheres are Ag 0.25, F 0.03 μB. The net spin moment gives μ₀M = 0.07 T.", "Orbital moments within atomic spheres, in second variation, with the spins along a, and positive where parallel to the atom's spin: Ag 0.120; F −0.003 μB.", "The remaining notes are on the crystal's structure and ground state.", "The Ag ions lie on a symmetry axis and, by a rough count from the net moment, may have their d level partly filled. Uniform strains that split it led to no clearly lower state, but no run started from a Jahn–Teller distortion that alternates from ion to ion. So r²SCAN could have missed a gap that needs such a distortion, or an order of the orbitals or charges.", "The ground state's Fermi level lies about 0.1 eV below a gap of about 3.2 eV, with 1 hole between them for every 12 atoms."]}, "run_times": {"this_property": ["r²SCAN single point with force-theorem magnetic anisotropy (12 atoms, 256 k-points, spin-polarised): 44 s on 4 vCPUs (AMD EPYC)."]}}